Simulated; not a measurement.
{"formula": "Ni2Rh9Cu", "space_group": "P4/mmm", "property": "electric field gradients and quadrupole couplings", "method": {"name": "r²SCAN", "program": "our DFT code", "known_error": "In our tests on 74 crystals, none a known magnet or with a U, 83 quadrupole couplings lay typically 10% from the measured ones, but small ones can be far off, and in four salts with nearly degenerate d orbitals Fe's Mössbauer splittings were mostly 1.6 to 3 times too large."}, "notes": ["The gradients are for atoms at rest. Vzz is the tensor's principal value of largest size. A coupling is the size of eQVzz/h, for the isotope's tabulated quadrupole moment Q (Stone, IAEA, INDC(NDS)-0833, 2021). A site's number counts its element's sites in the structure's order.", "The gradient at Ni is less sure than the known error says. In our repeats of gradients over 0.3 × 10²¹ V/m² that passed our other checks, our DFT code's and VASP's sizes differed by over a quarter at 17 of 48 sites of Ni and 12 of 44 of Ir, against 4% of all others.", "The gradients are those of the magnetic state, whose order, uneven filling of the orbitals or slight distortion can give a site a gradient or an asymmetry that the structure's symmetry forbids. Where it makes a site's atoms differ, the largest is given. An NQR line leaves out the hyperfine field of that order, which would split it.", "The remaining notes are on the crystal's structure and ground state.", "r²SCAN can give a metal moments that are too large, or that the real one lacks, and can choose the wrong order."], "caution": "Some of these results are doubtful; see the notes after them.", "values": {"sites": {"Ni": {"Vzz_1e21_V_per_m2": 0.43, "asymmetry": 0.0, "isotope": "61Ni", "quadrupole_coupling_size_MHz": 1.68, "highest_NQR_line_MHz": 0.841}, "Rh1": {"Vzz_1e21_V_per_m2": 1.07, "asymmetry": 0.0}, "Rh2": {"Vzz_1e21_V_per_m2": 0.44, "asymmetry": 0.38}, "Rh3": {"Vzz_1e21_V_per_m2": 0.13, "asymmetry": 0.0}, "Rh4": {"Vzz_1e21_V_per_m2": null}, "Cu": {"Vzz_1e21_V_per_m2": 0.1, "asymmetry": 0.0, "Vzz_axis": "along c", "isotope": "63Cu", "quadrupole_coupling_size_MHz": 0.547, "highest_NQR_line_MHz": 0.273}}}, "structure": {"cell": {"a": 3.752, "c": 11.267}, "sites": [["Ni", "2g", 0, 0, 0.3321], ["Rh", "1c", 0.5, 0.5, 0], ["Rh", "2e", 0, 0.5, 0.5], ["Rh", "2h", 0.5, 0.5, 0.3346], ["Rh", "4i", 0, 0.5, 0.1692], ["Cu", "1a", 0, 0, 0]], "relaxed_in": "r²SCAN", "starting_structure": "a calculated one from the Alexandria database"}, "ground_state": {"method": "r²SCAN", "program": "our DFT code", "energy_above_hull_meV_per_atom": 43, "magnetic_order": "ferromagnetic"}, "notes_on_the_results": {"notes": ["In 10²¹ V/m², Vzz comes out as +0.14 (asymmetry 0.98) at Rh4. That isn't given as a value, since it changes much with the k-points.", "At Cu, a coarser mesh of k-points changes the gradient by 16%.", "By Löwdin's projections, Cu's d orbitals hold 9.67 electrons, and dxy + dx²−y² − (dxz + dyz)/2 − dz² is 0.00, with z along the axis of Vzz. These counts move charge from anions to cations, so they compare only between sites with like neighbours, and to about 0.03 electron. A positive imbalance makes Vzz more positive, but uneven p orbitals, which aren't counted, often outweigh it.", "At Ni, Rh1, Rh2 and Rh3, a coarser mesh of k-points may change the gradient by up to a quarter, or by 0.04 × 10²¹ V/m² where it is small.", "Where the asymmetry is near 1, Vzz's sign and axis say little."]}, "run_times": {"this_property": ["Our DFT code, r²SCAN single point with electric field gradients, 2 runs (12 atoms, spin-polarised): 45 s (588 k-points) and 87 s (1,152 k-points) on 16 vCPUs (Intel Xeon).", "Our DFT code, r²SCAN single point (12 atoms, 784 k-points, spin-polarised): 73 s on 16 vCPUs (Intel Xeon).", "Together these used 55 vCPU-minutes."]}}